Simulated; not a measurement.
{"what": "The least recoil energy that knocks Br off a surface, as in sputtering and in the ion step of plasma atomic layer etching", "surface": "bare amorphous HfO₂, then modified (added HBr: 9 in the cell, or 7.5 per nm²)", "kick": "It's given to the Br atom, along the outward normal.", "series": "Other records change the material, its ending, the modifier, its coverage, the kicked atoms or the angle.", "method": "Born–Oppenheimer molecular dynamics in plane-wave PAW DFT, with r²SCAN in VASP, a cutoff of 400 eV and no dipole correction. It has Γ alone, Gaussian smearing of 0.08 eV, whose free energy it follows, and the PAW files Br, H, Hf_pv and O.", "search": "The kicked atoms are given one common velocity, and the rest start still, at 0 K. Velocity Verlet moves them on VASP's forces, with no thermostat and a time step that keeps each move under about 0.1 Å. As bonds stretch, the electrons are solved again from spin-polarised starts, and a lower state is taken. A trial near the threshold then goes back to about where that state became the lower. The energy that it still gains is added to the outward motion of the kicked atoms and their ligands. A trial ends once the leading atom has turned back, or has come clear, with whatever it carries, by 2.5 Å more than the covalent radii's sum and at least 4 Å, or by 0.8 Å less once it's over the whole slab and pulled by under 0.2 eV/Å. One that does neither in 1.6 ps or 700 steps, or that nears the slab's next image, counts as not leaving. One that is clear counts as leaving if it has energy to spare. That is its kinetic energy along the normal, less the binding that remains and the numerical drift of the total energy, of which a hot molecule, or one with atoms that weren't kicked, is charged only its rise's share. The binding comes from the slab and the fragment calculated apart, each neutral and as it stands. Kicks are tried until one that takes it off and one that doesn't lie within 6%. That assumes that a stronger kick never does less, which can fail where the atom runs into others or can take them with it. Where that seemed likely, a weaker kick was tried too.", "limits": "This is one site and one direction, and counts only the first flight. What leaves is taken to be neutral, and the electrons stay in their lowest state that was found. Their total spin is free to change, which a real flight may be too quick for, and would then cost more. There are no vibrations, which would spread the threshold, and no spin–orbit coupling, which would lower it for a heavy open-shell atom. It isn't the ion energy at which sputtering begins, since an ion passes on only part of its energy, and that has to be turned outwards.", "check_against_measurements": "Three thresholds in r²SCAN were checked against electron-beam damage. A threshold's largest part is the energy to free an atom, which was checked by 24 elements' cohesive energies, without zero-point or spin–orbit terms. In r²SCAN those are a mean of 0.36 eV (6%) off, and the differences between elements 0.51 eV (25%), of which 94% have the right sign. The three thresholds meet the marks that were set beforehand, and those differences miss theirs, of 20%. Neither check has a surface of this sort, so it's unchecked.", "slab": "Hf₂₈Br₉H₁₅O₅₉, over 119 Å². The slab was cut from a glass that the learned potential PET-MAD-S 1.6 quenched from the melt, and that r²SCAN+rVV10 relaxed to zero stress. Its lower part is held, and carries three split water molecules. That potential placed the water, and annealed the slab, and r²SCAN+rVV10 then chose among several forms. Of the surface before its modification: This is one patch of 1.2 nm² of one glass, whose sites differ from each other and from other patches'. The modified layer is the lowest, in r²SCAN+rVV10 in our DFT code, of those that learned potentials proposed after 11,784 trial structures. A plasma leaves a layer that is less ordered, and often thicker. Its lattice is r²SCAN+rVV10's, from our DFT code. Its free atoms were relaxed in r²SCAN in VASP, to a largest force of 0.03 eV/Å.", "threshold_in_r²SCAN": {"eV": 5.16, "between_eV": [5.156, 5.44], "found": "where the spare energy vanishes, by interpolation", "the_Br_leaves_just_above_it_as": "Br", "ratio_to_the_frozen_removal_energy": 1.02}, "the_kicked_atoms": {"about": "In r²SCAN, before the kick. Bonds are judged by distance, up to 1.25 times the covalent radii's sum, but none is counted between a compound's cations, and only one for an H on a non-metal. Bader's charges scatter by about 0.1 e between like atoms.", "kicked_mass_Da": 79.9, "depth_of_the_Br_under_the_highest_atom_Å": 2.23, "bonds_to_the_rest_Å": "none", "nearest_contact": "Br–H, at 2.21 Å. With no bond by that rule, it may still be held by its charge or by hydrogen bonds.", "Bader_charges_e": {"the_kicked_Br": -0.7}, "the_slab's_gap_on_these_k_points_eV": 3.97}, "frozen_removal_energy": {"about": "The energy to take the kicked atoms far away with every atom frozen, theirs and the slab's, as single points on the r²SCAN structure. The slab and the free atoms are each neutral, and each the lowest that a few starting spins led to. The other methods start from r²SCAN's electronic states, and only rVV10 has long-range dispersion. Nothing relaxes, so it's more than a desorption energy.", "eV": {"r²SCAN": 5.05, "r²SCAN+rVV10": 5.19, "PBEsol": 5.03, "RPBE": 4.52, "HSE06": 4.98}, "the_methods": "agree that it costs energy", "spread_eV": 0.67, "spread_%_of_r²SCAN's": 13.3, "moments_in_r²SCAN_μB": {"free Br": 1, "the slab that is left": 1.0}}, "trials_in_r²SCAN": [{"kick_eV": 5.156, "outcome": "Br comes clear, but would fall back", "after_fs": 186, "steps_calculated": 124, "highest_rise_Å": 4.73, "kinetic_energy_along_the_normal_eV": 1.5, "binding_that_remains_eV": 1.45, "spare_eV": 0.0, "drift_of_the_total_energy_%_of_the_kick": 1.0}, {"kick_eV": 5.44, "outcome": "Br leaves", "after_fs": 175, "steps_calculated": 117, "highest_rise_Å": 4.72, "kinetic_energy_along_the_normal_eV": 1.79, "binding_that_remains_eV": 1.45, "spare_eV": 0.28, "drift_of_the_total_energy_%_of_the_kick": 1.0}, {"kick_eV": 7.377, "outcome": "Br leaves", "after_fs": 132, "steps_calculated": 88, "highest_rise_Å": 4.62, "kinetic_energy_along_the_normal_eV": 3.74, "binding_that_remains_eV": 1.5, "spare_eV": 2.18, "drift_of_the_total_energy_%_of_the_kick": 0.8}], "the_slowest_flight_that_left": {"about": "In r²SCAN, after the kick of 5.44 eV. The rise, the kinetic energy and the pull are along the normal, for the centre of mass of the kicked atoms with any ligands that hung on them, less any that have broken away. Their moment is that within the PAW spheres, which hold only part of it.", "columns": ["fs", "rise_Å", "kinetic_energy_eV", "the_cell's_potential_energy_eV", "pull_back_eV_per_Å", "moment_μB"], "rows": [[14.8, 0.53, 5.11, 0.31, 1.02, 0.0], [29.8, 1.04, 4.53, 0.87, 1.17, 0.0], [44.8, 1.52, 3.97, 1.45, 1.17, 0.0], [61.3, 2.01, 3.41, 1.99, 1.06, 0.0], [79.3, 2.51, 2.93, 2.48, 0.87, 0.0], [98.8, 3.01, 2.53, 2.87, 0.72, 0.0], [119.8, 3.51, 2.22, 3.17, 0.51, 0.0], [142.3, 4.02, 2.0, 3.37, 0.37, 0.0], [164.8, 4.5, 1.84, 3.51, 0.27, 0.0]], "hardest_pull_eV_per_Å": 1.19, "at_a_rise_of_Å": 1.29, "as_Br_comes_clear": {"angle_from_the_normal_deg": 4, "kinetic_energy_of_its_sideways_motion_eV": 0.01, "kinetic_energy_of_the_slab_eV": 0.13, "largest_move_of_an_atom_of_the_slab_Å": 0.77}}, "least_energy_of_a_particle_that_could_give_the_kick": {"about": "By the kinematics of one elastic head-on collision, from the r²SCAN threshold. They hold only for one direct hit from behind the atom, as by an electron that has crossed a thin foil, and aren't thresholds for a plasma's ions.", "an_ion_eV": {"He": 28.4, "Ne": 8.01, "Ar": 5.8, "Kr": 5.16, "Xe": 5.48}, "an_electron_keV": 162.0}, "tests_of_the_method": {"The frozen removal energy in r²SCAN on a shifted 2×2 mesh": {"eV": 5.09, "difference_eV": 0.04, "difference_%": 0.8}}, "structure": {"about": "In Å, with atoms counted from 0.", "cell": [[11.045, 0.0, 0.0], [-0.301, 10.819, 0.0], [0.0, 0.0, 28.3]], "symbols": ["O", "O", "O", "Hf", "Hf", "O", "O", "O", "Hf", "O", "Hf", "Hf", "O", "O", "O", "O", "O", "Hf", "O", "Hf", "Hf", "O", "O", "O", "O", "O", "O", "Hf", "O", "O", "Hf", "O", "Hf", "Hf", "O", "Hf", "O", "O", "O", "Hf", "O", "H", "H", "O", "H", "H", "O", "H", "H", "O", "Hf", "O", "O", "O", "O", "O", "Hf", "Hf", "O", "O", "Hf", "O", "O", "Hf", "O", "O", "Hf", "O", "Hf", "O", "O", "Hf", "O", "O", "O", "Hf", "O", "O", "O", "Hf", "H", "Br", "Br", "Br", "H", "Br", "H", "Br", "Br", "O", "O", "Hf", "O", "O", "O", "O", "Hf", "Hf", "Hf", "O", "O", "O", "H", "Br", "H", "Br", "Br", "H", "H", "H", "H"], "positions": [[4.261, 1.958, 4.916], [9.528, 8.735, 4.066], [10.165, 4.413, 4.75], [1.026, 4.792, 4.981], [-0.088, 9.996, 4.558], [4.146, 7.474, 2.655], [6.901, 8.256, 4.61], [1.971, 3.436, 3.627], [3.057, 7.979, 4.209], [5.046, 4.194, 6.951], [2.333, 1.742, 4.914], [5.618, 2.347, 6.356], [9.872, 0.572, 5.287], [7.57, 2.533, 5.751], [1.544, 9.102, 3.87], [0.983, 5.385, 6.872], [2.018, 6.307, 4.3], [8.725, 8.243, 5.782], [9.403, 6.454, 6.39], [8.717, 4.309, 6.109], [5.617, 9.168, 6.042], [10.53, 9.066, 6.431], [4.279, 2.08, 8.061], [5.564, 0.263, 6.567], [1.72, 0.124, 5.932], [3.958, 7.954, 6.117], [6.887, 7.56, 6.973], [8.797, 1.012, 6.78], [7.66, 9.826, 6.836], [9.74, 2.813, 7.216], [-0.152, 6.857, 7.828], [7.726, 4.499, 7.956], [0.732, 10.249, 7.7], [0.517, 3.438, 7.92], [1.548, 3.061, 6.13], [6.206, 5.764, 7.69], [1.466, 8.172, 7.661], [6.846, 1.814, 8.203], [5.192, 9.052, 8.168], [3.387, 7.977, 8.179], [6.962, 5.309, 5.578], [6.879, 6.044, 4.958], [6.892, 8.544, 3.691], [1.034, 0.885, 3.479], [0.503, 1.544, 3.021], [2.618, 3.776, 3.006], [4.565, 9.685, 4.312], [4.377, 10.627, 4.22], [3.936, 6.808, 2.0], [4.178, 6.154, 8.317], [4.028, 3.962, 8.796], [9.387, 8.117, 8.728], [10.008, 0.19, 8.203], [10.335, 5.06, 8.644], [5.759, 4.335, 9.598], [2.804, 10.172, 8.54], [5.24, 0.333, 8.628], [7.327, 8.683, 8.773], [1.026, 1.507, 8.428], [3.78, 2.764, 10.69], [7.376, 3.192, 9.613], [-0.027, 3.154, 10.253], [0.427, 6.926, 9.948], [7.622, 5.937, 15.007], [6.733, 6.863, 9.482], [0.47, 9.933, 9.723], [10.684, 1.09, 9.931], [8.287, 4.771, 10.658], [10.285, 5.125, 10.628], [8.798, 1.788, 10.209], [2.047, 4.039, 9.136], [10.067, 8.594, 10.623], [5.647, 1.832, 13.947], [1.379, 1.234, 11.258], [0.925, 5.073, 11.76], [1.91, 3.414, 11.099], [9.528, 6.822, 11.5], [3.296, 5.309, 10.947], [0.868, 8.685, 11.882], [1.965, 6.807, 11.447], [0.731, 9.072, 12.788], [5.867, 5.017, 12.806], [11.142, 10.857, 14.069], [9.411, 4.329, 13.584], [4.141, 5.262, 11.438], [6.904, 3.776, 16.183], [1.117, 0.973, 12.197], [2.82, 3.01, 13.591], [9.53, 6.796, 16.296], [4.435, 0.207, 10.481], [6.716, 10.457, 9.544], [2.344, 10.057, 10.628], [6.469, 1.861, 11.152], [7.943, 8.632, 10.835], [2.98, 8.151, 10.273], [7.655, 7.226, 13.375], [7.548, 6.575, 11.335], [7.579, 11.066, 11.237], [4.654, 1.543, 11.985], [9.542, 10.506, 11.201], [8.564, 1.238, 13.155], [2.996, 10.761, 12.529], [8.673, 2.216, 13.242], [6.231, -0.953, 12.948], [6.455, 1.317, 14.122], [5.852, 7.318, 16.064], [2.83, 7.155, 13.771], [5.678, 2.613, 14.541], [2.404, 10.789, 13.307], [9.396, 0.845, 13.543], [7.412, 8.152, 13.564]], "held_atoms": [0, 1, 2, 3, 4, 5, 6, 7, 8, 9, 10, 11, 12, 13, 14, 15, 16, 17, 18, 19, 20, 21, 22, 23, 24, 25, 26, 27, 28, 29, 30, 31, 32, 33, 34, 35, 36, 37, 38, 39, 40, 41, 42, 43, 44, 45, 46, 47, 48], "kicked_atoms": [82], "direction_of_the_kick": [0, 0, 1], "moves_of_over_0.2_Å_by_the_end_of_the_trial_at_5.44_eV": {"O 72": [-0.18, -0.03, 0.12], "H 80": [0.18, -0.3, 0.09], "Br 82": [-0.11, -0.06, 4.72], "H 86": [0.41, 0.08, -0.03], "O 100": [-0.19, 0.13, 0.1], "H 104": [-0.17, -0.01, 0.13], "H 108": [0.58, -0.5, 0.11], "H 109": [-0.55, 0.13, 0.46]}}, "notes_on_the_results": {"doubts": ["The Br is an ion on the surface, by its Bader charge, and what leaves is taken to be neutral. Unless a proton moves, much of the threshold is the cost of moving an electron."]}, "run_times": ["r²SCAN relaxation in VASP (111 atoms): 880 s on 32 vCPUs (Intel Xeon).", "single point in VASP (r²SCAN), 7 runs (110 to 111 atoms): 107 to 729 s each on 32 vCPUs (AMD EPYC, Intel Xeon).", "single points of a free atom or molecule in VASP, in several spin states (r²SCAN) (1 atoms): 54 s on 16 vCPUs (AMD EPYC).", "a leg of a r²SCAN trajectory in VASP, 5 runs (111 atoms): 1,064 to 4,580 s each on 32 vCPUs (AMD EPYC, Intel Xeon).", "single points in VASP (r²SCAN, r²SCAN+rVV10, PBEsol, RPBE), 2 runs (110 to 111 atoms): 205 to 293 s each on 32 vCPUs (AMD EPYC, Intel Xeon).", "single points of a free atom or molecule in VASP, in several spin states (r²SCAN, r²SCAN+rVV10, PBEsol, RPBE) (1 atoms): 83 s on 16 vCPUs (AMD EPYC).", "r²SCAN single point in VASP, with Bader's charges by critic2 (111 atoms): 134 s on 32 vCPUs (Intel Xeon).", "single points in VASP (r²SCAN, HSE06), 2 runs (110 to 111 atoms): 828 to 1,407 s each on 32 vCPUs (AMD EPYC, Intel Xeon).", "single points of a free atom or molecule in VASP, in several spin states (r²SCAN, HSE06) (1 atoms): 62 s on 16 vCPUs (Intel Xeon)."]}